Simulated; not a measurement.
{"formula": "BaFeN3", "space_group": "C2/m", "property": "plasma frequency and Fermi velocity", "method": {"name": "r²SCAN", "program": "The DFT code and BoltzTraP2 26.3.1", "known_error": "In our tests on 28 metals, its plasma frequencies missed the measured ones by 13% in the median and were mostly too high, most of all in the magnets Fe and FeSn, at 1.7 and 2.6 times the measured."}, "notes": ["BoltzTraP2 interpolated the bands from 414 irreducible k-points. The sums over the Fermi surface are at 300 K, without spin–orbit coupling. The plasma frequency is Drude's, unscreened. All electrons are taken to have one mean free path λ, which isn't calculated. Correlations that make electrons heavier are left out.", "These are the figures of the magnetic order that is given, and can change much with that order.", "The remaining notes are on the crystal's structure and ground state.", "r²SCAN can give a metal moments that are too large, or that the real one lacks, and can choose the wrong order."], "caution": "Some of these results are doubtful; see the notes after them.", "structure": {"cell": {"a": 11.74, "b": 4.223, "c": 7.668, "beta": 98.28}, "sites": [["Ba", "4i", 0.1841, 0, 0.2777], ["Fe", "4i", 0.4688, 0, 0.3528], ["N", "4i", 0.363, 0, 0.9847], ["N", "4i", 0.3835, 0, 0.5304], ["N", "4i", 0.411, 0, 0.1296]], "relaxed_in": "r²SCAN", "starting_structure": "a calculated one from the Alexandria database"}, "values": {"plasma_frequency_eV": 1.32, "rms_fermi_velocity_1e5_m_per_s": 2.57, "resistivity_times_mean_free_path_1e-16_ohm_m2": 75.3, "lowest_plasma_frequency_eV": 0.42, "highest_plasma_frequency_eV": 2.15, "resistivity_times_mean_free_path_along_best_axis_1e-16_ohm_m2": 29.8, "resistivity_times_mean_free_path_along_worst_axis_1e-16_ohm_m2": 536}, "ground_state": {"method": "r²SCAN", "program": "dft", "energy_above_hull_meV_per_atom": 146, "magnetic_order": "antiferromagnetic"}, "notes_on_the_results": {"notes": ["The plasma frequency is 2.15 eV along b, 0.64 at 17° from c and 0.42 at 17° from the normal to the bc plane, with a root mean square of 1.32. On their own k-mesh, these sums have 0.19 states per eV and atom at the Fermi level.", "The resistivity times λ is 29.8 × 10⁻¹⁶ Ω m² along b, 227 at 15° from c and 536 at 15° from the normal to the bc plane, with a harmonic mean of 75.3.", "Its free electrons move almost only along one direction. Such a metal often opens a gap by a Peierls distortion, which needs a larger cell or less symmetry than the relaxation allows.", "The remaining notes are on the crystal's structure and ground state.", "The crystal lies 146 meV per atom above another structure of this formula, one from Alexandria in space group Cmcm.", "Without a U, r²SCAN may turn an insulating nitride with moments into a metal: in our tests HSE06 opened a gap of over 0.3 eV in 12 of 40 such metals."]}, "run_times": {"this_property": ["r²SCAN single point with band energies, 5 runs (20 atoms, 288 k-points, spin-polarised): from 26 s (bands at 64 k-points) to 45 s (bands at 414 k-points) on 16 vCPUs (AMD EPYC), summing to 3.3 min.", "BoltzTraP2, band interpolation and Boltzmann transport, 3 runs (20 atoms, 8 bands): from 2 s (64 irreducible k-points) to 3 s (414 irreducible k-points) on 4 vCPUs (Intel Xeon), summing to 7 s.", "Together these used 54 vCPU-minutes."]}}